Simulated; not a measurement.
{"formula": "Ti3MoC4", "space_group": "R-3m", "property": "relaxed structure and formation energy", "method": {"name": "r²SCAN", "program": "dft", "known_error": "On alloys and other crystals with few anions or none in our tests, it missed measured formation enthalpies by 0.05 eV per atom and volumes by 1.5% on average. Its competing phases and elements may have used any of our builds. Put on one zero, their energies agreed within 0.13 meV per atom in nine of ten, but about one magnetic run in fifty ended in another state."}, "notes": ["A learned potential took the relaxation's first steps, and DFT finished it. No distortion of lower symmetry was looked for, except any that an order of spins or orbitals brings, so the crystal may be unstable against one.", "The hull is built from a list of measured and predicted phases of these elements, in the same method. Most of those were relaxed by a learned potential and then loosely by DFT, which in a few left the potential's cell as it was.", "In our tests the cohesive energies of 22 transition metals missed by 0.4 eV per atom on average, and a compound carries its elements' errors in proportion.", "The states at the Fermi level are averaged over about 0.1 eV.", "A label such as Ti1 counts that element's sites, in the structure's order.", "The formation energy is relative to ω-Ti (lower in r²SCAN than its usual form), bcc Mo and graphite."], "values": {"formation_energy_eV_per_atom": -0.754, "energy_above_hull_meV_per_atom": 62, "cohesive_energy_eV_per_atom": 7.02, "band_gap_eV": 0.0, "states_at_fermi_level_per_eV_per_atom": 0.24, "unenhanced_sommerfeld_coefficient_mJ_per_K2_per_mol_of_atoms": 0.57, "density_g_per_cm3": 5.88, "volume_Å3_per_atom": 10.15, "magnetic_order": "none", "dimensions_of_bonding": 3, "is_polar": false, "nearest_neighbours_Å": {"Ti–C": 2.16, "Mo–C": 2.17}, "neighbours": {"Ti1": "6 C at 2.17 Å and 12 Ti at 3.06 Å [TiC₆ octahedron]", "Ti2": "6 C (3 at 2.16 and 3 at 2.17 Å), 9 Ti at 3.06 Å and 3 Mo at 3.08 Å [TiC₆ octahedron]", "Mo": "6 C at 2.17 Å, 6 Mo at 3.06 Å and 6 Ti at 3.08 Å [MoC₆ octahedron]", "C1": "3 Ti at 2.17 Å and 3 Mo at 2.17 Å", "C2": "6 Ti (3 at 2.16 and 3 at 2.17 Å)"}, "lowest_mixture_of_other_formulas": [{"formula": "Ti2MoC3", "space_group": "P6_3/mmc", "share_of_atoms": 0.75, "formation_energy_eV_per_atom": -0.761, "structure_is_from": "our own calculations"}, {"formula": "TiC", "space_group": "Fm-3m", "share_of_atoms": 0.25, "formation_energy_eV_per_atom": -0.98, "structure_is_from": "the Materials Project"}], "energy_above_that_mixture_meV_per_atom": 62}, "structure": {"cell": {"a": 3.056, "c": 30.126}, "sites": [["Ti", "3a", 0, 0, 0], ["Ti", "6c", 0, 0, 0.2504], ["Mo", "3b", 0, 0, 0.5], ["C", "6c", 0, 0, 0.1247], ["C", "6c", 0, 0, 0.375]], "relaxed_in": "r²SCAN", "before_relaxation": {"source": "a calculated one, made by putting other elements into a structure from the Materials Project or the Crystallography Open Database and relaxing it with the learned potential PET-OMat", "space_group": "R-3m", "cell": {"a": 3.063, "c": 30.11}, "sites": [["Ti", "3a", 0, 0, 0], ["Ti", "6c", 0, 0, 0.2504], ["Mo", "3b", 0, 0, 0.5], ["C", "6c", 0, 0, 0.1247], ["C", "6c", 0, 0, 0.3751]]}}, "notes_on_the_results": {"notes": ["Through its 6 C, Ti1 shares edges with 12 Ti, and corners with 6 Ti (Ti–C–Ti 180°). Through its 6 C, Ti2 shares edges with 9 Ti and 3 Mo, and corners with 3 Ti (Ti–C–Ti 180°) and 3 Mo. Through its 6 C, Mo shares edges with 6 Ti and 6 Mo, and corners with 6 Ti.", "Another structure of this formula, one from Alexandria in space group I4/mmm, lies 20 meV per atom below the crystal. That structure has a formation energy of −0.774 eV per atom and 10.1 Å³ per atom, and is listed with 8 atoms in its primitive cell. On its own mesh of k-points, that structure's gap is zero in r²SCAN.", "No lower state came from starting with parallel or opposed spins.", "Its electrons could fill whole bands, but these overlap the next by at least 1.58 eV."]}, "run_times": {"relaxation_and_ground_state": ["r²SCAN single point, 8 runs: from 6 s (8 atoms, 432 k-points, light settings) to 15 s (16 atoms, 256 k-points, spin-polarised, light settings) on 4 vCPUs (AMD EPYC), summing to 72 s.", "r²SCAN single point, 2 runs (16 atoms, spin-polarised, light settings): 9 s (256 k-points) and 11 s (216 k-points) on 16 vCPUs (AMD EPYC).", "r²SCAN relaxation (8 atoms, 432 k-points, 5 steps): 10 s on 4 vCPUs (AMD EPYC).", "r²SCAN relaxation (8 atoms, 1,024 k-points, 5 steps): 5 s on 16 vCPUs (AMD EPYC).", "r²SCAN single point with band energies (8 atoms, 675 k-points, bands at 276 k-points): 7 s on 16 vCPUs (AMD EPYC).", "Together these used 14 vCPU-minutes."]}}